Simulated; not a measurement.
{"formula": "MnIr6Zn", "space_group": "P4/mmm", "property": "a calculation that gave no result", "of": {"calculation": "magnetocrystalline anisotropy", "settings": {"functional": "r2SCAN", "self-consistent": false}}, "method": {"name": "magnetocrystalline anisotropy, for the crystal as relaxed in r²SCAN", "program": "dft"}, "notes": ["The remaining notes are on the crystal's structure and ground state.", "r²SCAN can give a metal moments that are too large, or that the real one lacks, and can choose the wrong order."], "structure": {"cell": {"a": 3.836, "c": 7.598}, "sites": [["Mn", "1a", 0, 0, 0], ["Ir", "1c", 0.5, 0.5, 0], ["Ir", "1d", 0.5, 0.5, 0.5], ["Ir", "4i", 0, 0.5, 0.246], ["Zn", "1b", 0, 0, 0.5]], "relaxed_in": "r²SCAN", "starting_structure": "a calculated one from the Alexandria database"}, "ground_state": {"method": "r²SCAN", "program": "dft", "energy_above_hull_meV_per_atom": 101, "magnetic_order": "antiferromagnetic"}, "notes_on_the_results": {"notes": ["The anisotropy is not settled, since the finest k-mesh gives K = 0.43 MJ/m³, but only to within about 0.67. Spin–orbit coupling is added to the collinear state by second variation. In r²SCAN the spin moments within atomic spheres are Mn ±3.23 μB. The finest k-mesh has 6,750 points, with 128 empty bands and a smearing of 0.1 eV."]}, "run_times": {"this_calculation": ["r²SCAN single point with force-theorem magnetic anisotropy, 2 runs (16 atoms, 250 k-points, spin-polarised): 63 s and 8.6 min (2,000-point k-mesh for the non-self-consistent bands) on 16 vCPUs.", "r²SCAN single point with force-theorem magnetic anisotropy (16 atoms, 250 k-points, 6,750-point k-mesh for the non-self-consistent bands, spin-polarised): 5.0 min on 32 vCPUs (AMD EPYC).", "pymatgen, Ewald sums of magnetic dipoles: 1 s on 4 vCPUs (AMD EPYC).", "Together these used 5.3 vCPU-hours."]}}